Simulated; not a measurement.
{"formula": "FeRu2O6", "space_group": "P4_2/mnm", "property": "optical response and colour of a metal", "method": {"name": "r²SCAN+U (U = 2.5 eV on Fe)", "program": "dft", "known_error": "In our tests on 21 metals, its reflectance near 633 nm missed the measured one by 4 percentage points in the median, but by 19 to 28 in copper, TiN and AuAl₂, and in an earlier test by 38 in VN."}, "notes": ["The spectrum is that of independent particles, without local fields or spin–orbit coupling. The free electrons' damping isn't calculated, but taken as 0.1 eV. The transitions between bands are smeared by 0.1 eV, and their lifetimes, which would smooth peaks and dips, are left out.", "A reflectance is a flat surface's at normal incidence, and the colour is that of its mirror reflection in daylight. They and ε are means over polarisations. The film is free-standing and has that mean ε, and the sunlight is AM1.5G. The sphere is far smaller than the wavelength, and a value for a range is a mean over photon energy.", "These are the figures of the magnetic order that is given, and can change much with that order. The plasma energy and colour can be far off if the moments are false.", "The remaining notes are on the crystal's structure and ground state.", "r²SCAN+U can choose the wrong magnetic order, or give one to a crystal that really has none."], "caution": "Some of these results are doubtful; see the notes after them.", "structure": {"cell": {"a": 4.544, "c": 9.163}, "sites": [["Fe", "2a", 0, 0, 0], ["Ru", "4e", 0, 0, 0.3309], ["O", "4f", 0.3111, 0.3111, 0], ["O", "8j", 0.3001, 0.3001, 0.3307]], "relaxed_in": "r²SCAN+U (U = 2.5 eV on Fe)", "starting_structure": "a guess, made by putting other elements into another crystal's structure, and relaxing or resizing it with learned potentials"}, "values": {"unscreened_plasma_energy_of_free_electrons_eV": null, "polarisation_of_plasmon_and_onset": "none, as they are those of the mean ε", "lowest_plasmon_eV": null, "interband_onset_eV": null, "reflectance_percent": {"450 nm": 34, "550 nm": 37, "633 nm": 36, "650 nm": 36}, "permittivity_at_633_nm": {"ε1": 7.5, "ε2": 9.4}, "interband_ε2": {"0.5 eV": 14, "0.75 eV": 6.2, "1 eV": 5.6, "1.25 eV": 9.6, "1.5 eV": 11, "2 eV": 9.4, "3 eV": 8.2, "5 eV": 5.2}, "colour_CIELAB": {"L*": 67, "a*": -2, "b*": 3, "C*": 4}, "sunlight_absorbed_by_an_opaque_piece_percent": 63, "daylight_through_a_10_nm_film_percent": 40, "width_of_hyperbolic_range_eV": 0.0, "absorption_of_a_small_sphere_in_water_um2_per_um3": {"400 to 700 nm": 15, "700 to 1350 nm": 4.6}, "mean_interband_ε2_from_800_to_2500_nm": 8.6}, "ground_state": {"method": "r²SCAN+U", "program": "dft", "energy_above_hull_meV_per_atom": 0, "magnetic_order": "antiferromagnetic"}, "notes_on_the_results": {"notes": ["In this method it is a semimetal, whose few free carriers depend on how the Fermi level is smeared. Their plasma energy comes out about 1.1 eV (0.8 across c and 1.6 along c), which is too rough to count as a value, and the plasmon gets none either.", "Up to 8 eV, the mean ε₂ of the transitions between bands has local peaks of 11 at 1.5 eV and 7.5 at 6.4 eV. It is already over 1 at 0.3 eV, the lowest energy that is looked at, so no onset is given.", "Between 0.5 and 5 eV, a small sphere of it in water absorbs with its most prominent peak at 3.78 eV, where its cross-section for each volume is 37 μm² per μm³ and ε is 1.2 + 5.5i for the polarisation that absorbs most. The sphere's plasmon needs ε₁ near −3.5 and a small ε₂.", "From 0.3 eV, the lowest energy that is looked at, to 0.86 eV, ε₁ is negative for one polarisation and positive for another, and that is the widest of several such stretches. But to count as hyperbolic it has to be larger in size than ε₂ in both, and no such range is 0.05 eV wide. Within that stretch it comes nearest at 0.72 eV, where ε is 13 + 4.8i across c and −6.5 + 12i along c.", "The remaining notes are on the crystal's structure and ground state.", "The crystal comes out as a metal with its U, which suits insulators: a U favours moments, and an order of charges or orbitals that would open a gap can be missed.", "The ground state leaves out spin–orbit coupling, which is strong on Ru, and can change or remove the moments, and with them the order and any gap."]}, "run_times": {"this_property": ["r²SCAN+U single point with independent-particle optics (18 atoms, 486 k-points, 179 bands, k·p interpolation between the k-points, spin-polarised): 2.4 min on 16 vCPUs (AMD EPYC)."]}}